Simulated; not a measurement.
{"formula": "Ca2Mg15In2", "space_group": "R-3m", "property": "orbital make-up of the electronic states", "method": {"name": "r²SCAN, with Löwdin's projections of the states", "program": "our DFT code", "known_error": "In our tests on 61 crystals, our DFT code and VASP agreed within 0.05 eV on a centre and 1 point on a share nine times in ten, but another choice of orbitals often changes a share by 10 to 60% of itself, and typically moves a centre by 0.1 eV, or by 0.3 for an early metal's d and 0.7 for a metal's p."}, "notes": ["Our DFT code projects the states on free atoms' orbitals, made orthogonal by Löwdin's method, and our own script averages over energy, so counts and shares are approximate.", "A shell's centre is the mean energy of the middle 80% of its filled states, over all its element's atoms, and its marks are the means around their 10% and 90% points. Its count includes its share of the bonds, so a formally empty shell has one too.", "Energies are from the Fermi level, and states are counted down to −17 eV. A shell may have gaps between its marks, so its centre is a mean and needn't be a level. Weight in a distant band can pull a mark far out, and the centre too.", "Densities of states are of both spins, and are converged to about 5%, except beside narrow peaks and in dips. Those at the Fermi level are averaged over about 0.1 eV, so beside a steep edge they take in its tail.", "The empty d shell of Ca is projected on for the shares, and not for the counts.", "The d shell of Ca is wide enough to take in part of the neighbours' states, so its weight at the Fermi level can be too high.", "These states are calculated without spin–orbit coupling, which would split In 5p."], "caution": "Some of these results are doubtful; see the notes after them.", "values": {"filled_shells": {"In 5s": {"electrons_per_atom": 1.6, "centre_eV": -5.42, "lower_mark_eV": -7.6, "upper_mark_eV": -2.0}, "In 5p": {"electrons_per_atom": 3.4, "centre_eV": -2.43, "lower_mark_eV": -5.4, "upper_mark_eV": -0.5}}, "states_at_the_fermi_level_per_eV_per_atom": 0.34, "mean_states_per_eV_per_atom_in_ranges_from_the_fermi_level": {"−1.5 to 0 eV": 0.44, "−0.3 to 0 eV": 0.41, "0 to 0.3 eV": 0.3, "0 to 1.5 eV": 0.42}, "shares_at_the_fermi_level_percent": {"Ca 3d": 18, "In 5p": 12, "In 5s": 1, "the rest": 69}, "states_at_the_fermi_level_per_eV_per_atom_of_its_element": {"Ca 3d": 0.6, "In 5s": 0.04, "In 5p": 0.38}}, "structure": {"cell": {"a": 10.313, "c": 15.286}, "sites": [["Ca", "6c", 0, 0, 0.3283], ["Mg", "9d", 0.5, 0, 0.5], ["Mg", "18f", 0.3036, 0, 0], ["Mg", "18h", 0.1649, 0.8351, 0.4885], ["In", "6c", 0, 0, 0.0998]], "relaxed_in": "r²SCAN", "starting_structure": "a calculated one from the Alexandria database"}, "ground_state": {"method": "r²SCAN", "program": "our DFT code", "energy_above_hull_meV_per_atom": 57, "magnetic_order": "none"}, "notes_on_the_results": {"notes": ["Within 1.5 eV of the Fermi level the density of states, per eV and atom and averaged over about 0.1 eV, is highest (0.61) at +1.40 eV. Within 1.5 eV of the Fermi level it is lowest (0.29) at +0.20 eV.", "The rest of the states lies in shells that aren't named, such as most elements' outer s, or in no orbital, as between the atoms. At the Fermi level it is so large that the named shells are a poor description. Most metals' empty p shells aren't projected on, so their neighbours' counts and shares take in part of that weight."]}, "run_times": {"this_property": ["Our DFT code, r²SCAN single point with density of states, 2 runs (19 atoms, 5×5×5 k-mesh, 9×9×9 k-mesh for the density of states): 53 to 67 s each on 16 vCPUs (Intel Xeon).", "Of these, the runs added for the analysis of the shells (methods run: r²SCAN) used 18 vCPU-minutes.", "Of these, the runs added for the analysis of the Fermi level (methods run: r²SCAN) used 14 vCPU-minutes.", "A calculation may also rest on runs that weren't added for it."]}}